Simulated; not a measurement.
{"series": "Ions by the loss of H from ScHX2, in the gas", "what_changes": "the ligand X", "about": "These values are gathered from the members' own records, and the series may have further members that aren't given here. A pair of members is compared in the methods that have both. The methods disagree on it if two put it in opposite orders, each by more than any stated margin, and it's otherwise too close to tell if one is within that margin. Signs are counted likewise. A percentage is null where the mean size is within the margin. Agreement between methods doesn't show that they're right.", "quantities": [{"quantity": "the threshold at 0 K of dissociative attachment, with the electron on what is lost, in eV", "methods_and_checks": ["A threshold is the least energy that an electron has to bring for the parts at rest, with no barrier or resonance calculated, and a negative one means that the step gives out energy. Single points in PySCF, in a triple-zeta basis with diffuse functions (quadruple zeta for CCSD(T)), on ωB97X-D3(BJ) structures, with a shared spin–orbit shift and, unless the value is vertical, zero-point energy. A member may never have been made. Each ion has the lowest form that any start reached. Other isomers weren't searched for, and may lie lower. Thresholds of attachment aren't checked against measurements."], "members": [{"member": "e⁻ + ScCp2H → ScCp2 + H⁻ (X = Cp)", "ωB97M-V": 2.09, "PBE0-D3(BJ)": 2.13, "r²SCAN-D4": 2.13, "B2GP-PLYP-D3(BJ)": 2.41}, {"member": "e⁻ + ScHEt2 → ScEt2 + H⁻ (X = Et)", "note": "ScHEt2 has 2 further Sc–C contacts at a bonding distance (2.55 Å) and 2 further Sc–H contacts at a bonding distance (2.23 Å).", "ωB97M-V": 2.53, "PBE0-D3(BJ)": 2.5, "r²SCAN-D4": 2.52, "B2GP-PLYP-D3(BJ)": 2.68, "CCSD(T)": 2.63}, {"member": "e⁻ + ScH(iPr)2 → Sc(iPr)2 + H⁻ (X = iPr, isopropyl)", "note": "ScH(iPr)2 has 4 further Sc–H contacts at a bonding distance (2.27, 2.30 Å). Sc(iPr)2 has 1 further Sc–C contact at a bonding distance (2.52 Å) and 1 further Sc–H contact at a bonding distance (2.24 Å).", "ωB97M-V": 2.57, "PBE0-D3(BJ)": 2.56, "r²SCAN-D4": 2.52, "B2GP-PLYP-D3(BJ)": 2.72, "CCSD(T)": 2.59}, {"member": "e⁻ + ScH(tBu)2 → Sc(tBu)2 + H⁻ (X = tBu, tert-butyl)", "note": "ScH(tBu)2 has 1 further Sc–H contact at a bonding distance (2.30 Å) and 1 further Sc–C contact at a bonding distance (2.42 Å).", "ωB97M-V": 2.55, "PBE0-D3(BJ)": 2.51, "r²SCAN-D4": 2.44, "B2GP-PLYP-D3(BJ)": 2.69}, {"member": "e⁻ + ScH(vinyl)2 → Sc(vinyl)2 + H⁻ (X = vinyl, vinyl)", "note": "ScH(vinyl)2 has 2 further Sc–C contacts at a bonding distance (2.46 Å) and 2 further Sc–H contacts at a bonding distance (2.19 Å). Sc(vinyl)2 has 2 further Sc–C contacts at a bonding distance (2.46 Å) and 2 further Sc–H contacts at a bonding distance (2.16 Å).", "ωB97M-V": 2.44, "PBE0-D3(BJ)": 2.46, "r²SCAN-D4": 2.41, "B2GP-PLYP-D3(BJ)": 2.67, "CCSD(T)": 2.58}, {"member": "e⁻ + ScHCl2 → ScCl2 + H⁻ (X = Cl)", "ωB97M-V": 2.21, "PBE0-D3(BJ)": 2.36, "r²SCAN-D4": 2.3, "B2GP-PLYP-D3(BJ)": 2.54, "CCSD(T)": 2.54}, {"member": "e⁻ + ScH(NHMe)2 → Sc(NHMe)2 + H⁻ (X = NHMe, methylamido)", "ωB97M-V": 2.48, "PBE0-D3(BJ)": 2.44, "r²SCAN-D4": 2.41, "B2GP-PLYP-D3(BJ)": 2.59, "CCSD(T)": 2.47}, {"member": "e⁻ + ScH(NMe2)2 → Sc(NMe2)2 + H⁻ (X = NMe2, dimethylamido)", "ωB97M-V": 2.52, "PBE0-D3(BJ)": 2.46, "r²SCAN-D4": 2.42, "B2GP-PLYP-D3(BJ)": 2.62, "CCSD(T)": 2.49}, {"member": "e⁻ + ScH(NEtMe)2 → Sc(NEtMe)2 + H⁻ (X = NEtMe, ethylmethylamido)", "ωB97M-V": 2.48, "PBE0-D3(BJ)": 2.43, "r²SCAN-D4": 2.39, "B2GP-PLYP-D3(BJ)": 2.59}, {"member": "e⁻ + ScH(OMe)2 → Sc(OMe)2 + H⁻ (X = OMe, methoxo)", "ωB97M-V": 2.36, "PBE0-D3(BJ)": 2.32, "r²SCAN-D4": 2.28, "B2GP-PLYP-D3(BJ)": 2.48, "CCSD(T)": 2.38}, {"member": "e⁻ + ScH(OiPr)2 → Sc(OiPr)2 + H⁻ (X = OiPr, isopropoxo)", "ωB97M-V": 2.36, "PBE0-D3(BJ)": 2.32, "r²SCAN-D4": 2.26, "B2GP-PLYP-D3(BJ)": 2.49}], "agreement": {"margin": 0.05, "all methods": {"on_each_member's_sign": {"agree": 11, "disagree": 0}, "on_each_pair's_order": {"agree": 28, "disagree": 3, "too_close_to_tell": 24}}, "PBE0-D3(BJ) against ωB97M-V": {"on_each_member's_sign": {"agree": 11, "disagree": 0}, "on_each_pair's_order": {"agree": 36, "disagree": 0, "too_close_to_tell": 19}, "mean_difference": -0.00909, "mean_absolute_difference_as_percent_of_the_mean_size": 2.0, "mean_absolute_difference_in_changes_between_members_as_percent_of_their_mean_size": 35.9}, "r²SCAN-D4 against ωB97M-V": {"on_each_member's_sign": {"agree": 11, "disagree": 0}, "on_each_pair's_order": {"agree": 35, "disagree": 0, "too_close_to_tell": 20}, "mean_difference": -0.0464, "mean_absolute_difference_as_percent_of_the_mean_size": 2.9, "mean_absolute_difference_in_changes_between_members_as_percent_of_their_mean_size": 42.8}, "B2GP-PLYP-D3(BJ) against ωB97M-V": {"on_each_member's_sign": {"agree": 11, "disagree": 0}, "on_each_pair's_order": {"agree": 33, "disagree": 1, "too_close_to_tell": 21}, "mean_difference": 0.172, "mean_absolute_difference_as_percent_of_the_mean_size": 7.1, "mean_absolute_difference_in_changes_between_members_as_percent_of_their_mean_size": 52.5}, "CCSD(T) against ωB97M-V": {"on_each_member's_sign": {"agree": 7, "disagree": 0}, "on_each_pair's_order": {"agree": 7, "disagree": 3, "too_close_to_tell": 11}, "mean_difference": 0.0814, "mean_absolute_difference_as_percent_of_the_mean_size": 3.8, "mean_absolute_difference_in_changes_between_members_as_percent_of_their_mean_size": 97.3}}}, {"quantity": "the threshold at 0 K of dissociative ionisation, in eV", "methods_and_checks": ["A threshold is the least energy that an electron has to bring for the parts at rest, with no barrier or resonance calculated, and a negative one means that the step gives out energy. Single points in PySCF, in a triple-zeta basis with diffuse functions (quadruple zeta for CCSD(T)), on ωB97X-D3(BJ) structures, with a shared spin–orbit shift and, unless the value is vertical, zero-point energy. A member may never have been made. Each ion has the lowest form that any start reached. Other isomers weren't searched for, and may lie lower. The check that follows covers only the members that are marked as within it. On 16 measured thresholds of dissociative ionisation (of halomethanes, three hydrides and three carbonyls), ωB97M-V is off by a mean of 0.25 eV (2.1%), which passes the limit of 3% that was set beforehand, as do its trends."], "members": [{"member": "e⁻ + ScCp2H → ScCp2⁺ + H + 2 e⁻ (X = Cp)", "ωB97M-V": 8.05, "PBE0-D3(BJ)": 7.88, "r²SCAN-D4": 7.98, "B2GP-PLYP-D3(BJ)": 7.96}, {"member": "e⁻ + ScHEt2 → ScEt2⁺ (rearranged) + H + 2 e⁻ (X = Et)", "note": "ScHEt2 has 2 further Sc–C contacts at a bonding distance (2.55 Å) and 2 further Sc–H contacts at a bonding distance (2.23 Å). ScEt2⁺ has 2 new Sc–C contacts at a bonding distance (2.35 Å). So this value isn't comparable with an intact ion's.", "ωB97M-V": 8.54, "PBE0-D3(BJ)": 8.35, "r²SCAN-D4": 8.35, "B2GP-PLYP-D3(BJ)": 8.47, "CCSD(T)": 8.6}, {"member": "e⁻ + ScH(iPr)2 → Sc(iPr)2⁺ (rearranged) + H + 2 e⁻ (X = iPr, isopropyl)", "note": "ScH(iPr)2 has 4 further Sc–H contacts at a bonding distance (2.27, 2.30 Å). Sc(iPr)2⁺ has 1 new Sc–C contact at a bonding distance (2.52 Å) and 1 new Sc–H contact at a bonding distance (2.16 Å). So this value isn't comparable with an intact ion's.", "ωB97M-V": 8.06, "PBE0-D3(BJ)": 7.87, "r²SCAN-D4": 7.89, "B2GP-PLYP-D3(BJ)": 7.97, "CCSD(T)": 8.15}, {"member": "e⁻ + ScH(tBu)2 → Sc(tBu)2⁺ + H + 2 e⁻ (X = tBu, tert-butyl)", "note": "ScH(tBu)2 has 1 further Sc–H contact at a bonding distance (2.30 Å) and 1 further Sc–C contact at a bonding distance (2.42 Å).", "ωB97M-V": 8.11, "PBE0-D3(BJ)": 7.87, "r²SCAN-D4": 7.89, "B2GP-PLYP-D3(BJ)": 8.0}, {"member": "e⁻ + ScH(vinyl)2 → Sc(vinyl)2⁺ + H + 2 e⁻ (X = vinyl, vinyl)", "note": "ScH(vinyl)2 has 2 further Sc–C contacts at a bonding distance (2.46 Å) and 2 further Sc–H contacts at a bonding distance (2.19 Å).", "ωB97M-V": 8.74, "PBE0-D3(BJ)": 8.55, "r²SCAN-D4": 8.56, "B2GP-PLYP-D3(BJ)": 8.68, "CCSD(T)": 8.82}, {"member": "e⁻ + ScHCl2 → ScCl2⁺ + H + 2 e⁻ (X = Cl)", "ωB97M-V": 10.14, "PBE0-D3(BJ)": 9.95, "r²SCAN-D4": 9.91, "B2GP-PLYP-D3(BJ)": 10.06, "CCSD(T)": 10.19}, {"member": "e⁻ + ScH(NHMe)2 → Sc(NHMe)2⁺ + H + 2 e⁻ (X = NHMe, methylamido)", "ωB97M-V": 8.69, "PBE0-D3(BJ)": 8.5, "r²SCAN-D4": 8.46, "B2GP-PLYP-D3(BJ)": 8.61, "CCSD(T)": 8.78}, {"member": "e⁻ + ScH(NMe2)2 → Sc(NMe2)2⁺ + H + 2 e⁻ (X = NMe2, dimethylamido)", "ωB97M-V": 8.54, "PBE0-D3(BJ)": 8.34, "r²SCAN-D4": 8.31, "B2GP-PLYP-D3(BJ)": 8.43, "CCSD(T)": 8.59}, {"member": "e⁻ + ScH(NEtMe)2 → Sc(NEtMe)2⁺ (rearranged) + H + 2 e⁻ (X = NEtMe, ethylmethylamido)", "note": "Sc(NEtMe)2⁺ has 2 new Sc–C contacts at a bonding distance (2.62 Å). So this value isn't comparable with an intact ion's.", "ωB97M-V": 8.04, "PBE0-D3(BJ)": 7.85, "r²SCAN-D4": 7.85, "B2GP-PLYP-D3(BJ)": 7.88}, {"member": "e⁻ + ScH(OMe)2 → Sc(OMe)2⁺ + H + 2 e⁻ (X = OMe, methoxo)", "ωB97M-V": 8.8, "PBE0-D3(BJ)": 8.61, "r²SCAN-D4": 8.55, "B2GP-PLYP-D3(BJ)": 8.7, "CCSD(T)": 8.85}, {"member": "e⁻ + ScH(OiPr)2 → Sc(OiPr)2⁺ + H + 2 e⁻ (X = OiPr, isopropoxo)", "ωB97M-V": 8.64, "PBE0-D3(BJ)": 8.43, "r²SCAN-D4": 8.38, "B2GP-PLYP-D3(BJ)": 8.52}], "agreement": {"margin": 0.05, "all methods": {"on_each_member's_sign": {"agree": 11, "disagree": 0}, "on_each_pair's_order": {"agree": 44, "disagree": 1, "too_close_to_tell": 10}}, "PBE0-D3(BJ) against ωB97M-V": {"on_each_member's_sign": {"agree": 11, "disagree": 0}, "on_each_pair's_order": {"agree": 46, "disagree": 0, "too_close_to_tell": 9}, "mean_difference": -0.195, "mean_absolute_difference_as_percent_of_the_mean_size": 2.3, "mean_absolute_difference_in_changes_between_members_as_percent_of_their_mean_size": 2.7}, "r²SCAN-D4 against ωB97M-V": {"on_each_member's_sign": {"agree": 11, "disagree": 0}, "on_each_pair's_order": {"agree": 44, "disagree": 1, "too_close_to_tell": 10}, "mean_difference": -0.202, "mean_absolute_difference_as_percent_of_the_mean_size": 2.4, "mean_absolute_difference_in_changes_between_members_as_percent_of_their_mean_size": 9.2}, "B2GP-PLYP-D3(BJ) against ωB97M-V": {"on_each_member's_sign": {"agree": 11, "disagree": 0}, "on_each_pair's_order": {"agree": 45, "disagree": 0, "too_close_to_tell": 10}, "mean_difference": -0.0973, "mean_absolute_difference_as_percent_of_the_mean_size": 1.1, "mean_absolute_difference_in_changes_between_members_as_percent_of_their_mean_size": 5.1}, "CCSD(T) against ωB97M-V": {"on_each_member's_sign": {"agree": 7, "disagree": 0}, "on_each_pair's_order": {"agree": 18, "disagree": 0, "too_close_to_tell": 3}, "mean_difference": 0.0671, "mean_absolute_difference_as_percent_of_the_mean_size": 0.8, "mean_absolute_difference_in_changes_between_members_as_percent_of_their_mean_size": 3.3}}}, {"quantity": "the threshold at 0 K of dissociative attachment, with the electron on what remains, in eV", "methods_and_checks": ["A threshold is the least energy that an electron has to bring for the parts at rest, with no barrier or resonance calculated, and a negative one means that the step gives out energy. Single points in PySCF, in a triple-zeta basis with diffuse functions (quadruple zeta for CCSD(T)), on ωB97X-D3(BJ) structures, with a shared spin–orbit shift and, unless the value is vertical, zero-point energy. A member may never have been made. Each ion has the lowest form that any start reached. Other isomers weren't searched for, and may lie lower. Thresholds of attachment aren't checked against measurements."], "members": [{"member": "e⁻ + ScCp2H → ScCp2⁻ + H (X = Cp)", "note": "The singlet of ScCp2⁻ lies too close to its triplet to be sure of its spin.", "ωB97M-V": 3.01, "PBE0-D3(BJ)": 2.64, "r²SCAN-D4": 2.59, "B2GP-PLYP-D3(BJ)": 2.98}, {"member": "e⁻ + ScHEt2 → ScEt2⁻ + H (X = Et)", "note": "ScHEt2 has 2 further Sc–C contacts at a bonding distance (2.55 Å) and 2 further Sc–H contacts at a bonding distance (2.23 Å). In the reference determinant of CCSD(T), ScEt2⁻ is a mixture of spins (⟨S²⟩ is 0.40, against 0.00 for a pure singlet), which makes CCSD(T) less sure.", "ωB97M-V": 2.54, "PBE0-D3(BJ)": 2.42, "r²SCAN-D4": 2.47, "B2GP-PLYP-D3(BJ)": 2.41, "CCSD(T)": 2.39}, {"member": "e⁻ + ScH(iPr)2 → Sc(iPr)2⁻ (rearranged) + H (X = iPr, isopropyl)", "note": "ScH(iPr)2 has 4 further Sc–H contacts at a bonding distance (2.27, 2.30 Å). Sc(iPr)2⁻ has 1 stretched or broken Sc–H bond (3.36 Å). So this value isn't comparable with an intact ion's. In the reference determinant of CCSD(T), Sc(iPr)2⁻ is a mixture of spins (⟨S²⟩ is 0.43, against 0.00 for a pure singlet), which makes CCSD(T) less sure.", "ωB97M-V": 2.57, "PBE0-D3(BJ)": 2.52, "r²SCAN-D4": 2.55, "B2GP-PLYP-D3(BJ)": 2.48, "CCSD(T)": 2.39}, {"member": "e⁻ + ScH(tBu)2 → Sc(tBu)2⁻ + H (X = tBu, tert-butyl)", "note": "ScH(tBu)2 has 1 further Sc–H contact at a bonding distance (2.30 Å) and 1 further Sc–C contact at a bonding distance (2.42 Å).", "ωB97M-V": 2.55, "PBE0-D3(BJ)": 2.44, "r²SCAN-D4": 2.48, "B2GP-PLYP-D3(BJ)": 2.44}, {"member": "e⁻ + ScH(vinyl)2 → Sc(vinyl)2⁻ (rearranged) + H (X = vinyl, vinyl)", "note": "ScH(vinyl)2 has 2 further Sc–C contacts at a bonding distance (2.46 Å) and 2 further Sc–H contacts at a bonding distance (2.19 Å). Sc(vinyl)2⁻ has 2 stretched or broken Sc–H bonds (2.88, 2.91 Å). So this value isn't comparable with an intact ion's. In the reference determinant of CCSD(T), Sc(vinyl)2⁻ is a mixture of spins (⟨S²⟩ is 0.64, against 0.00 for a pure singlet), which makes CCSD(T) and B2GP-PLYP-D3(BJ) less sure.", "ωB97M-V": 2.73, "PBE0-D3(BJ)": 2.53, "r²SCAN-D4": 2.63, "B2GP-PLYP-D3(BJ)": 2.72, "CCSD(T)": 2.65}, {"member": "e⁻ + ScHCl2 → ScCl2⁻ + H (X = Cl)", "note": "In the reference determinant of CCSD(T), ScCl2⁻ is a mixture of spins (⟨S²⟩ is 0.34, against 0.00 for a pure singlet), which makes CCSD(T) less sure.", "ωB97M-V": 1.4, "PBE0-D3(BJ)": 1.44, "r²SCAN-D4": 1.54, "B2GP-PLYP-D3(BJ)": 1.42, "CCSD(T)": 1.51}, {"member": "e⁻ + ScH(NHMe)2 → Sc(NHMe)2⁻ + H (X = NHMe, methylamido)", "ωB97M-V": 2.6, "PBE0-D3(BJ)": 2.46, "r²SCAN-D4": 2.59, "B2GP-PLYP-D3(BJ)": 2.48, "CCSD(T)": 2.38}, {"member": "e⁻ + ScH(NMe2)2 → Sc(NMe2)2⁻ + H (X = NMe2, dimethylamido)", "ωB97M-V": 2.66, "PBE0-D3(BJ)": 2.56, "r²SCAN-D4": 2.66, "B2GP-PLYP-D3(BJ)": 2.56, "CCSD(T)": 2.41}, {"member": "e⁻ + ScH(NEtMe)2 → Sc(NEtMe)2⁻ + H (X = NEtMe, ethylmethylamido)", "ωB97M-V": 2.64, "PBE0-D3(BJ)": 2.55, "r²SCAN-D4": 2.55, "B2GP-PLYP-D3(BJ)": 2.55}, {"member": "e⁻ + ScH(OMe)2 → Sc(OMe)2⁻ + H (X = OMe, methoxo)", "ωB97M-V": 2.45, "PBE0-D3(BJ)": 2.33, "r²SCAN-D4": 2.47, "B2GP-PLYP-D3(BJ)": 2.36, "CCSD(T)": 2.28}, {"member": "e⁻ + ScH(OiPr)2 → Sc(OiPr)2⁻ + H (X = OiPr, isopropoxo)", "ωB97M-V": 2.43, "PBE0-D3(BJ)": 2.33, "r²SCAN-D4": 2.43, "B2GP-PLYP-D3(BJ)": 2.36}], "agreement": {"margin": 0.05, "all methods": {"on_each_member's_sign": {"agree": 11, "disagree": 0}, "on_each_pair's_order": {"agree": 29, "disagree": 1, "too_close_to_tell": 25}}, "PBE0-D3(BJ) against ωB97M-V": {"on_each_member's_sign": {"agree": 11, "disagree": 0}, "on_each_pair's_order": {"agree": 41, "disagree": 0, "too_close_to_tell": 14}, "mean_difference": -0.124, "mean_absolute_difference_as_percent_of_the_mean_size": 5.2, "mean_absolute_difference_in_changes_between_members_as_percent_of_their_mean_size": 28.2}, "r²SCAN-D4 against ωB97M-V": {"on_each_member's_sign": {"agree": 11, "disagree": 0}, "on_each_pair's_order": {"agree": 35, "disagree": 1, "too_close_to_tell": 19}, "mean_difference": -0.0564, "mean_absolute_difference_as_percent_of_the_mean_size": 3.4, "mean_absolute_difference_in_changes_between_members_as_percent_of_their_mean_size": 37.0}, "B2GP-PLYP-D3(BJ) against ωB97M-V": {"on_each_member's_sign": {"agree": 11, "disagree": 0}, "on_each_pair's_order": {"agree": 45, "disagree": 0, "too_close_to_tell": 10}, "mean_difference": -0.0745, "mean_absolute_difference_as_percent_of_the_mean_size": 3.1, "mean_absolute_difference_in_changes_between_members_as_percent_of_their_mean_size": 14.7}, "CCSD(T) against ωB97M-V": {"on_each_member's_sign": {"agree": 7, "disagree": 0}, "on_each_pair's_order": {"agree": 15, "disagree": 0, "too_close_to_tell": 6}, "mean_difference": -0.134, "mean_absolute_difference_as_percent_of_the_mean_size": 6.8, "mean_absolute_difference_in_changes_between_members_as_percent_of_their_mean_size": 31.1}}}]}